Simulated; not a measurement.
{"formula": "Ta2Fe3Si", "space_group": "P6_3/mmc", "property": "plasma frequency and Fermi velocity", "method": {"name": "r²SCAN", "program": "The DFT code and BoltzTraP2 26.3.1", "known_error": "In our tests on 28 metals, its plasma frequencies missed the measured ones by 13% in the median and were mostly too high, most of all in the magnets Fe and FeSn, at 1.7 and 2.6 times the measured."}, "notes": ["BoltzTraP2 interpolated the bands from 280 irreducible k-points. The sums over the Fermi surface are at 300 K, without spin–orbit coupling. The plasma frequency is Drude's, unscreened. All electrons are taken to have one mean free path λ, which isn't calculated. Correlations that make electrons heavier are left out.", "These are the figures of the magnetic order that is given, and can change much with that order.", "The remaining notes are on the crystal's structure and ground state.", "r²SCAN can give a metal moments that are too large, or that the real one lacks, and can choose the wrong order."], "values": {"plasma_frequency_eV": 2.42, "rms_fermi_velocity_1e5_m_per_s": 1.68, "resistivity_times_mean_free_path_1e-16_ohm_m2": 15.2, "lowest_plasma_frequency_eV": 2.2, "highest_plasma_frequency_eV": 2.81, "resistivity_times_mean_free_path_along_best_axis_1e-16_ohm_m2": 12.3, "resistivity_times_mean_free_path_along_worst_axis_1e-16_ohm_m2": 17.2}, "structure": {"cell": {"a": 4.802, "c": 7.917}, "sites": [["Ta", "4f", "1/3", "2/3", 0.0625], ["Fe", "6h", 0.8298, 0.6596, 0.25], ["Si", "2a", 0, 0, 0]], "relaxed_in": "r²SCAN", "starting_structure": "a calculated one from the Open Quantum Materials Database"}, "ground_state": {"method": "r²SCAN", "program": "dft", "energy_above_hull_meV_per_atom": 0, "magnetic_order": "antiferromagnetic"}, "notes_on_the_results": {"notes": ["The plasma frequency is 2.20 eV in the ab plane and 2.81 along c, with a root mean square of 2.42. On their own k-mesh, these sums have 1.05 states per eV and atom at the Fermi level.", "The resistivity times λ is 17.2 × 10⁻¹⁶ Ω m² in the ab plane and 12.3 along c, with a harmonic mean of 15.2."]}, "run_times": {"this_property": ["r²SCAN single point with band energies, 5 runs (12 atoms, 700 k-points, spin-polarised): from 21 s (bands at 56 k-points) to 79 s (bands at 320 k-points) on 16 vCPUs (AMD EPYC), summing to 3.8 min.", "BoltzTraP2, band interpolation and Boltzmann transport, 3 runs (12 atoms, 12 bands): from 6 s (56 irreducible k-points) to 7 s (120 irreducible k-points) on 4 vCPUs (AMD EPYC), summing to 19 s.", "Together these used 62 vCPU-minutes."]}}